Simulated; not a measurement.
{"formula": "LaBiSnO6", "space_group": "P-31c", "property": "electronic permittivity and Born charges", "method": {"name": "HSE06 perturbation theory, with the ions held, on the structure from r²SCAN", "program": "dft", "known_error": "In our tests of HSE06 on 19 crystals without moments, the electronic permittivity was typically 2% from the measured one, and at worst 35% too low."}, "notes": ["The indices and the reflectance, at normal incidence, hold well below the gap and above the vibrations, and the polarisability is by Clausius and Mossotti's relation. A single permittivity is a mean over directions, and the single index and the reflectance follow from the mean electronic permittivity. The principal indices are listed lowest first, and the birefringence is their spread.", "Tensors have x along a and y in the plane of a and b, and a Born tensor is that of the atom at its site's listed position, with a row for each direction of the field.", "The structure's stability wasn't tested in HSE06.", "The values leave out spin–orbit coupling.", "The remaining notes are on the crystal's structure and ground state.", "The gap in r²SCAN is typically 20 to 30% too narrow, by our tests."], "values": {"electronic_permittivity": 3.89, "refractive_index": 1.97, "principal_refractive_indices": [1.884, 2.016, 2.016], "birefringence": 0.132, "reflectance_below_the_gap": 0.107, "electronic_polarisability_Å3_per_formula_unit": 15.8, "electronic_permittivity_tensor": [[4.06, 0, 0], [0, 4.06, 0], [0, 0, 3.55]], "born_charges_e": [{"site": "La", "mean": 4.51, "tensor": [[4.2, 0.3, 0], [-0.3, 4.2, 0], [0, 0, 5.14]]}, {"site": "Bi", "mean": 4.59, "tensor": [[5.03, 0, 0], [0, 5.03, 0], [0, 0, 3.69]]}, {"site": "Sn", "mean": 3.96, "tensor": [[4.57, 0, 0], [0, 4.57, 0], [0, 0, 2.74]]}, {"site": "O", "mean": -2.18, "tensor": [[-2.42, -0.08, 0.4], [-0.05, -2.18, -0.62], [0.5, -0.7, -1.93]]}]}, "structure": {"cell": {"a": 5.469, "c": 10.428}, "sites": [["La", "2b", 0, 0, 0], ["Bi", "2c", "1/3", "2/3", 0.25], ["Sn", "2d", "2/3", "1/3", 0.25], ["O", "12i", 0.0045, 0.3656, 0.64]], "relaxed_in": "r²SCAN", "starting_structure": "a calculated one from the Alexandria database"}, "ground_state": {"method": "r²SCAN", "program": "dft", "energy_above_hull_meV_per_atom": 36, "magnetic_order": "none"}, "run_times": {"this_property": ["HSE06 single point (18 atoms, 32 k-points): 29 s on 16 vCPUs (Intel Xeon).", "HSE06 DFPT permittivity and Born charges with their ground state (18 atoms, 32 k-points, further k-points of its own for the field's response): 87 s on 32 vCPUs (Intel Xeon).", "Together these used 54 vCPU-minutes."]}}